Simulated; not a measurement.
{"material": "amorphous Ga₀.₉Al₀.₁O₁.₀₉N₀.₂₇ on GaN", "family": "amorphous insulators on GaN and silicon carbide", "design": {"channel": "GaN", "host": "Ga", "guest": "Al", "share": 0.1, "nitrogen": 0.2}, "what": "one cell of amorphous Ga₀.₉Al₀.₁O₁.₀₉N₀.₂₇", "formula": "Al5Ga47N14O57", "method": "Quenched from the melt with the learned potential PET-MAD, which also gave the vibrations, and relaxed with its cell in r²SCAN (our DFT code). The gap with vibrations is from one snapshot, so its difference from the gap at rest is noisy. A gap is at Γ. It passes over one filled level for every 20 anions, and up to as many empty ones that are spread over fewer than ten atoms. The optical permittivity is from r²SCAN in VASP.", "check_against_measurements": {"summary": "Barriers for holes were compared with 18 photoemission values from three groups, mostly of simple oxides on GaN. A change of insulator within one group's values was 0.63 eV off, against 1.03 eV for predicting no change, but among the metal oxides alone it was hardly better than predicting no change. Barriers for electrons failed the same check (1.6 eV off, no better than no change), and oxynitrides, the interface's own dipole and the other properties are unchecked.", "properties": {"barrier for holes": {"bar": "missed, with an error in a change of 0.63 eV, where 0.5 was allowed and predicting no change gives 1.03", "least_change_taken_as_resolved": "0.65 eV"}}, "failed": {"barrier for electrons": "an error in a change of 1.63 eV, against a bar of 0.50 and 1.60 for predicting no change"}}, "known_limit": "Against 12 measured cases on GaN and SiC, ten of this method's conduction edges were within about 0.8 eV, as often high as low. MgO's was about 3 eV too low, and that of an oxide of Al and Ti 1.5 eV too high. So a change in the barrier for electrons between insulators was no better than predicting none.", "caveats": ["By our own rule, a cell is partly crystallised if its cations' strongest Bragg peak is over half a perfect crystal's. Glassy ones have 0.15 to 0.4 of it, and some lie between.", "The hybrid's gaps of these glasses can miss those of real films by about 2 eV either way. Silica's is 9.9 eV against a measured 8.9 (Afanas'ev and Stesmans, 2000), and MgO's barriers on GaN are 2.3 eV for holes and 0.1 for electrons, against a measured 1.2 and 2.8 (Supardan and colleagues, 2019)."], "quench_ps": 15.0, "partly_crystallised": false, "density_g_cm3": 5.089, "optical_permittivity_zz": 3.887, "gap_ev": {"r2scan": 2.523, "hse06": 3.597, "dielectric_dependent_pbe0": 4.395, "dielectric_dependent_pbe0_with_vibrations": 4.09}, "cations": {"Al": {"anions_around": 4.4, "median_bond_angstrom": 1.783}, "Ga": {"anions_around": 4.34, "median_bond_angstrom": 1.914}}, "largest_force_left_ev_angstrom": 0.043, "structure_from_learned_potential": {"lattice_angstrom": [[11.39, 0.0, 0.0], [0.0, 11.39, 0.0], [0.0, 0.0, 11.39]], "sites_fractional": [["Ga", 0.5419, 0.6502, 0.3023], ["O", 0.2472, 0.6187, 0.6425], ["Ga", 0.9211, 0.2999, 0.0413], ["N", 0.4299, 0.5079, 0.2797], ["Ga", 0.8369, 0.9522, 0.4162], ["O", 0.0769, 0.2562, 0.078], ["O", 0.6655, 0.3388, 0.8604], ["Ga", 0.9668, 0.1595, 0.3937], ["Ga", 0.5508, 0.9827, 0.9633], ["O", 0.8755, 0.4198, 0.7322], ["O", 0.638, 0.0242, 0.0954], ["O", 0.1758, 0.5095, 0.8826], ["Ga", 0.2987, 0.5191, 0.173], ["Al", 0.8034, 0.8628, 0.9407], ["O", 0.8111, 0.9767, 0.8314], ["Ga", 0.5566, 0.4222, 0.1886], ["O", 0.0239, 0.053, 0.67], ["Ga", 0.558, 0.4842, 0.8754], ["O", 0.2818, 0.7663, 0.8476], ["Ga", 0.6824, 0.1749, 0.5389], ["O", 0.6819, 0.326, 0.6092], ["O", 0.3286, 0.6479, 0.0726], ["O", 0.2215, 0.93, 0.4173], ["Ga", 0.8046, 0.0469, 0.1407], ["O", 0.0245, 0.1131, 0.89], ["O", 0.8173, 0.1104, 0.4774], ["Al", 0.8706, 0.1128, 0.8765], ["O", 0.912, 0.5672, 0.3477], ["N", 0.4799, 0.5211, 0.5454], ["N", 0.0657, 0.6895, 0.9991], ["O", 0.5112, 0.1796, 0.9677], ["Ga", 0.1346, 0.3196, 0.5059], ["Ga", 0.4776, 0.1606, 0.3179], ["O", 0.9243, 0.4016, 0.1716], ["O", 0.4179, 0.7988, 0.6304], ["O", 0.6938, 0.3227, 0.1659], ["Al", 0.8138, 0.4963, 0.2455], ["Ga", 0.2206, 0.652, 0.949], ["O", 0.3985, 0.2539, 0.4239], ["N", 0.9987, 0.6127, 0.7274], ["Ga", 0.3894, 0.2486, 0.0669], ["O", 0.2823, 0.1293, 0.1016], ["Ga", 0.03, 0.4529, 0.8042], ["Ga", 0.2943, 0.4032, 0.9015], ["N", 0.8797, 0.8938, 0.0858], ["O", 0.649, 0.8493, 0.9448], ["Ga", 0.4015, 0.422, 0.425], ["O", 0.0349, 0.7656, 0.2366], ["Ga", 0.7482, 0.2456, 0.2984], ["O", 0.1017, 0.702, 0.4571], ["Ga", 0.4698, 0.6887, 0.5237], ["O", 0.8776, 0.161, 0.2474], ["Ga", 0.5076, 0.9465, 0.6659], ["Ga", 0.1208, 0.0019, 0.5391], ["O", 0.9597, 0.4401, 0.9556], ["O", 0.6599, 0.5402, 0.2519], ["O", 0.0501, 0.4683, 0.5125], ["N", 0.4407, 0.9994, 0.2787], ["O", 0.6216, 0.1945, 0.3868], ["Ga", 0.5886, 0.9305, 0.2233], ["Ga", 0.8913, 0.4606, 0.4769], ["O", 0.8237, 0.731, 0.8597], ["O", 0.1644, 0.9276, 0.1555], ["O", 0.0992, 0.3237, 0.7352], ["O", 0.8231, 0.7915, 0.3491], ["Ga", 0.8284, 0.5766, 0.7188], ["Ga", 0.6353, 0.4957, 0.6022], ["O", 0.8445, 0.1945, 0.7488], ["N", 0.1317, 0.5166, 0.2062], ["N", 0.4109, 0.4547, 0.8051], ["Ga", 0.0492, 0.8491, 0.0585], ["Ga", 0.3567, 0.1654, 0.5563], ["O", 0.4011, 0.7495, 0.3875], ["Ga", 0.3546, 0.4858, 0.6589], ["Ga", 0.0003, 0.5515, 0.0751], ["Ga", 0.4246, 0.1683, 0.8209], ["N", 0.7857, 0.5668, 0.5538], ["O", 0.4748, 0.2681, 0.2006], ["O", 0.7287, 0.983, 0.2873], ["O", 0.1971, 0.1563, 0.5458], ["Ga", 0.1013, 0.8975, 0.3119], ["O", 0.6439, 0.0504, 0.636], ["O", 0.1706, 0.8994, 0.6707], ["Ga", 0.3802, 0.9099, 0.4111], ["Ga", 0.7709, 0.7135, 0.4794], ["O", 0.5347, 0.6509, 0.9356], ["Ga", 0.4697, 0.7393, 0.0517], ["Ga", 0.0831, 0.3536, 0.214], ["O", 0.857, 0.6155, 0.1349], ["N", 0.6611, 0.565, 0.7589], ["O", 0.2113, 0.0141, 0.8909], ["Ga", 0.1643, 0.1529, 0.9796], ["O", 0.9782, 0.2598, 0.5283], ["N", 0.4139, 0.8975, 0.0359], ["O", 0.5456, 0.4133, 0.0267], ["O", 0.0981, 0.2667, 0.3455], ["N", 0.0043, 0.9943, 0.4058], ["O", 0.8014, 0.3792, 0.3694], ["O", 0.5608, 0.7684, 0.1886], ["O", 0.2904, 0.2372, 0.9001], ["Ga", 0.0636, 0.6219, 0.3249], ["Al", 0.0904, 0.986, 0.7951], ["Al", 0.7597, 0.3225, 0.7446], ["Ga", 0.9958, 0.2125, 0.6825], ["N", 0.458, 0.0013, 0.8159], ["O", 0.4363, 0.227, 0.6767], ["O", 0.2741, 0.4062, 0.5322], ["O", 0.6284, 0.8317, 0.7058], ["N", 0.8084, 0.1783, 0.01], ["O", 0.0212, 0.8766, 0.8809], ["O", 0.8168, 0.8597, 0.5571], ["Ga", 0.2678, 0.7726, 0.6837], ["Ga", 0.6536, 0.27, 0.0077], ["O", 0.4256, 0.0125, 0.5344], ["Ga", 0.0922, 0.6079, 0.5857], ["Ga", 0.8677, 0.7641, 0.1997], ["Ga", 0.3243, 0.9808, 0.1493], ["Ga", 0.9905, 0.7199, 0.8498], ["Ga", 0.6372, 0.7205, 0.8277], ["Ga", 0.7524, 0.9365, 0.6827], ["Ga", 0.335, 0.9151, 0.8916], ["O", 0.6113, 0.7127, 0.4421], ["O", 0.3044, 0.3907, 0.0675]]}, "structure_after_r2scan": {"lattice_angstrom": [[11.507, -0.034, -0.122], [-0.034, 11.165, -0.185], [-0.122, -0.185, 11.484]], "sites_fractional": [["Ga", 0.542, 0.6518, 0.3029], ["O", 0.2487, 0.6131, 0.6446], ["Ga", 0.9256, 0.2969, 0.0424], ["N", 0.4318, 0.5081, 0.2808], ["Ga", 0.837, 0.9499, 0.4151], ["O", 0.0788, 0.2514, 0.0839], ["O", 0.6647, 0.3349, 0.8609], ["Ga", 0.965, 0.1592, 0.3924], ["Ga", 0.5493, 0.9857, 0.9621], ["O", 0.8705, 0.4265, 0.7464], ["O", 0.6374, 0.0246, 0.0963], ["O", 0.1785, 0.5105, 0.8827], ["Ga", 0.2982, 0.5228, 0.1768], ["Al", 0.8023, 0.857, 0.9351], ["O", 0.814, 0.9715, 0.8285], ["Ga", 0.5583, 0.4225, 0.1893], ["O", 0.0228, 0.0488, 0.6678], ["Ga", 0.5584, 0.4812, 0.875], ["O", 0.2767, 0.766, 0.8482], ["Ga", 0.6817, 0.1732, 0.5368], ["O", 0.6831, 0.3265, 0.6112], ["O", 0.3253, 0.6528, 0.0782], ["O", 0.2217, 0.931, 0.4137], ["Ga", 0.8032, 0.0452, 0.1374], ["O", 0.0258, 0.1188, 0.8865], ["O", 0.8147, 0.1095, 0.4764], ["Al", 0.8728, 0.112, 0.8736], ["O", 0.9121, 0.5692, 0.3513], ["N", 0.4798, 0.5195, 0.5471], ["N", 0.067, 0.6915, 0.0027], ["O", 0.5134, 0.1784, 0.967], ["Ga", 0.1325, 0.3185, 0.5103], ["Ga", 0.4771, 0.1613, 0.3154], ["O", 0.926, 0.3972, 0.1759], ["O", 0.417, 0.796, 0.6341], ["O", 0.6949, 0.3211, 0.167], ["Al", 0.8148, 0.4938, 0.2458], ["Ga", 0.2193, 0.656, 0.9528], ["O", 0.3965, 0.2513, 0.4216], ["N", 0.0032, 0.6117, 0.7281], ["Ga", 0.3925, 0.251, 0.064], ["O", 0.2859, 0.1322, 0.1], ["Ga", 0.0299, 0.4541, 0.8064], ["Ga", 0.2977, 0.407, 0.9013], ["N", 0.8788, 0.8907, 0.0828], ["O", 0.6497, 0.8497, 0.9361], ["Ga", 0.4002, 0.4221, 0.4237], ["O", 0.0328, 0.7661, 0.2416], ["Ga", 0.746, 0.2425, 0.2988], ["O", 0.1021, 0.7051, 0.467], ["Ga", 0.4697, 0.6884, 0.5227], ["O", 0.8757, 0.159, 0.2481], ["Ga", 0.5064, 0.9477, 0.664], ["Ga", 0.1204, 0.9983, 0.5387], ["O", 0.9698, 0.4361, 0.9604], ["O", 0.6626, 0.5424, 0.254], ["O", 0.0489, 0.4684, 0.5114], ["N", 0.4401, 0.9974, 0.2763], ["O", 0.6204, 0.1961, 0.386], ["Ga", 0.5882, 0.932, 0.2219], ["Ga", 0.8904, 0.4648, 0.4788], ["O", 0.833, 0.7227, 0.8557], ["O", 0.1636, 0.9314, 0.1544], ["O", 0.0963, 0.3249, 0.7304], ["O", 0.8174, 0.7877, 0.3465], ["Ga", 0.8266, 0.5859, 0.727], ["Ga", 0.6356, 0.4955, 0.6037], ["O", 0.8441, 0.1937, 0.7482], ["N", 0.1331, 0.5186, 0.2116], ["N", 0.4126, 0.4479, 0.8042], ["Ga", 0.0467, 0.8549, 0.0556], ["Ga", 0.355, 0.1651, 0.5525], ["O", 0.4011, 0.7471, 0.3871], ["Ga", 0.3578, 0.4819, 0.6591], ["Ga", 0.0053, 0.553, 0.0799], ["Ga", 0.4248, 0.1707, 0.8186], ["N", 0.7851, 0.5695, 0.5602], ["O", 0.477, 0.2681, 0.1998], ["O", 0.7301, 0.9812, 0.2839], ["O", 0.1966, 0.1547, 0.5467], ["Ga", 0.1016, 0.9048, 0.3072], ["O", 0.6428, 0.0513, 0.6353], ["O", 0.1739, 0.9, 0.6707], ["Ga", 0.3785, 0.9097, 0.4057], ["Ga", 0.7693, 0.7118, 0.4778], ["O", 0.5223, 0.6538, 0.9298], ["Ga", 0.4643, 0.7399, 0.0514], ["Ga", 0.0825, 0.3533, 0.2204], ["O", 0.8599, 0.6108, 0.1354], ["N", 0.6569, 0.5645, 0.7612], ["O", 0.2125, 0.0176, 0.8893], ["Ga", 0.167, 0.1565, 0.9797], ["O", 0.9769, 0.2582, 0.529], ["N", 0.4143, 0.9007, 0.0321], ["O", 0.5494, 0.4157, 0.0275], ["O", 0.0962, 0.2652, 0.3487], ["N", 0.0029, 0.9935, 0.4055], ["O", 0.8011, 0.3799, 0.3699], ["O", 0.5569, 0.7667, 0.1876], ["O", 0.2932, 0.2379, 0.9002], ["Ga", 0.0629, 0.6249, 0.3321], ["Al", 0.0921, 0.9872, 0.7927], ["Al", 0.7588, 0.3235, 0.7478], ["Ga", 0.9915, 0.2102, 0.6804], ["N", 0.457, 0.0001, 0.8138], ["O", 0.4359, 0.2249, 0.6753], ["O", 0.2748, 0.4027, 0.5304], ["O", 0.627, 0.83, 0.6993], ["N", 0.8101, 0.176, 0.0077], ["O", 0.0268, 0.8802, 0.8822], ["O", 0.8167, 0.8608, 0.5553], ["Ga", 0.269, 0.7706, 0.6845], ["Ga", 0.6574, 0.2701, 0.0073], ["O", 0.4257, 0.0105, 0.5319], ["Ga", 0.0933, 0.608, 0.5907], ["Ga", 0.8689, 0.7643, 0.1995], ["Ga", 0.3248, 0.9824, 0.1467], ["Ga", 0.9984, 0.72, 0.8515], ["Ga", 0.619, 0.7214, 0.8207], ["Ga", 0.7503, 0.9364, 0.6797], ["Ga", 0.3347, 0.9177, 0.8886], ["O", 0.6098, 0.7144, 0.4447], ["O", 0.309, 0.3958, 0.066]]}, "run_times": ["r²SCAN and HSE06 on the channel's crystal in our DFT code (4 atoms): 11 s on 16 vCPUs (Intel Xeon).", "melt, quench and vibrations of the glass with PET-MAD, 6 runs (123 atoms): 2,472 to 3,175 s each on 4 vCPUs (AMD EPYC).", "r²SCAN relaxation of the glass in our DFT code, 6 runs (123 atoms): 132 to 253 s each on 16 vCPUs (AMD EPYC, Intel Xeon).", "levels of the glass in our DFT code, once with HSE06 and twice with dielectric-dependent PBE0, 6 runs (123 atoms): 309 to 691 s each on 16 vCPUs (AMD EPYC, Intel Xeon).", "melt and quench of the insulator on the channel with PET-MAD, 10 runs (311 atoms): 1,195 to 1,805 s each on 16 vCPUs (AMD EPYC, Intel Xeon).", "r²SCAN relaxation of the stack in our DFT code, 10 runs (401 atoms): 343 to 696 s each on 16 vCPUs (AMD EPYC, Intel Xeon)."]}